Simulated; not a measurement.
{"what": "the W 4f XPS line at a defect", "defect": "interstitial H", "place": "3.3 Å inside the electrode from interface 1", "stack": "monoclinic HfO₂(010) between W(110) electrodes with 5.6 more O per nm²", "series": ["XPS lines: Interstitial H, in a stack of monoclinic HfO₂(010) between W(110) electrodes with 5.6 more O per nm², by its depth"], "model": "The clean cell has 255 atoms and an area of 107 Å², with sides of 10.6 and 10.2 Å. It repeats the electrode and the oxide with no vacuum, so it's a shorted capacitor with two interfaces, whose outer planes of metal are 21.5 Å apart. The electrode is 5 atomic planes of bcc W(110). It's strained by +1.9% and −1.6% in the plane, to fit the oxide, which has r²SCAN's lattice. The oxide has 6 O atoms beyond its formula for each interface. From interface 1 to 2, its planes of 8 cations have 14, 16, 16, 16, 16, 16, 16 and 14 O atoms before, between and after them. The learned potential PET-MAD annealed its faces from 2200 K, with springs that kept the electrode whole and the layers from mixing. r²SCAN took the lowest of 3 such stacks, tried 28 local disturbances on it (none of the last round lowered it by over 0.06 eV), and relaxed its atoms and period. It is one model, and a real interface has many structures.", "method": "XPS binding energies by ΔSCF in VASP 6.6.1, with plane waves to 420 eV and PAW potentials, in the meta-GGA r²SCAN, the meta-GGA LAK and the GGA PBEsol, each self-consistent. A binding energy is the total energy with one core electron taken from one atom, less the ground state's, with the atoms held. The valence electrons relax about the hole. The hole is spherical and has no spin, and the other core electrons are frozen, so there are no multiplets, spin–orbit splittings, satellites or widths. The structures were relaxed beforehand in our DFT code's r²SCAN. The runs have the one k-point (¼, ¼, 0), 0.2 eV of Gaussian smearing and no spin. The electron goes to the Fermi level, so the cell stays neutral. The hole's periodic images are removed by this study's own model of a Gaussian charge between grounded plates, with the oxide's calculated optical permittivity. The metal's electrons screen the hole, partly on its own atom, whose gain is counted in the bands within about 1 eV of the Fermi level. Holes are made only in the metal and within about 5.5 Å of it, since in so small a cell a further one and its images can pull the oxide's conduction band down to the Fermi level. The defect has the lowest form that a search found near its site, from starts that were built by rule or proposed by learned potentials. It's named as it was built, and its bonds show what it became. Only a few of the added and near atoms have a hole. Most near ones were picked for a bond to an added atom or for the largest change of their potential in our DFT code, so they aren't typical. The Fermi level sets its charge. Its own images are removed by that model too, with the static permittivity and a charge that is fitted to the far atoms' levels. The PAW files are H, Hf_sv_GW, O and W_sv_GW. Where mixing didn't settle, a run went on by direct minimisation, and any error from FEXCP is that first try's.", "known_errors": "Against measurements, this study's HSE06 values (r²SCAN's at metals) were off on average by 0.32 eV (28.4%) in 55 shifts of atoms at interfaces or defects (with the right sign in 50 of the 51 of 0.3 eV or more), 0.33 eV (12.1%) in 16 shifts between layers (with the right sign in 16 of the 16 of 0.3 eV or more) and 0.42 eV (42% of a typical shift of 1 eV) in 38 lines counted from another element's or from a metal's Fermi level. Our marks are 25% with nine right signs in ten for each of the first two groups, and 0.5 eV for the third. By those, the first misses. Without GeO₂'s values, whose miss led us to change Ge's PAW file, the first group was 0.29 eV (26.6%) off, and the first misses. 49 more measured values have no calculated one. A measured peak's assignment to a bonding is itself often inferred, and some were measured on another shell, as Ga's and Ge's 3d. Of the shifts in the first two groups, W's 3 were 0.08 eV (22%) off, too small. As a test of the frozen core, HSE06's shifts between gas molecules were set against all-electron ΔSCF in PySCF: W 4f was, in one shift, 0.20 eV (5%) too large. The oxide's binding energies include this model's interface dipole, and are probably too high: against 18 measurements, such stacks' barriers for electrons in our DFT code's HSE06 were 0.8 eV off on average (25%) with oxidised interfaces and 1.3 eV (42%) with stoichiometric ones, mostly too low. In r²SCAN, in two stacks on Ru, a 4 × 4 mesh of k-points lowered the metal's line by 0.12 to 0.13 eV, which can be most of a metal atom's shift, and six of the oxide's by up to 0.06 eV (6% of a shift of 1 eV). In four stacks, twice the area moved eight of the oxide's lines by −0.07 to +0.12 eV. It raised most those whose hole draws part of an electron into the oxide, as happens where the barrier is low. ", "conventions": "A shift is positive where the binding energy is higher, and counts from a layer's mean line in the clean stack: W 4f from that of the electrode. A mean line is that of the layer's regular inner atoms, with their mean initial state and the mean screening of up to three of them. In the oxide they are those 3 to 5.5 Å from the metal, which screens them more than it would a thick film, and so unevenly that this zero is uncertain by a few tenths of an eV. A shift's initial-state part is that of the core's Kohn–Sham level in the ground state, and its final-state part is the rest, which comes from how the hole is screened. Each binding energy is calculated as a difference from the same line in a gas, and put on an absolute scale by the measured W 4f₇/₂ at 37.92 eV in W(CO)₆ (as given in Chen, Lawrence Berkeley Laboratory preprint LBL-11443, 1980). A shift uses no measured value. Bader charges are our DFT code's, in r²SCAN, without the hole. Atoms keep their numbers in the clean stack. A depth counts from the plane that divides two layers, which an interface's own atoms can lie on either side of. Added atoms follow the last. A change is an atom's binding energy with the defect, less its own in the clean stack. Places in Å count from the defect's centre, with z across the layers.", "mean_lines_of_the_clean_stack": [{"line": "W 4f", "layer": "electrode", "inner_atoms": 15, "of_which_a_hole_counts_in_the_mean": 1, "shift_eV": "the zero", "W 4f₇/₂ binding energy from the Fermi level, eV": {"r²SCAN": 31.09, "LAK": 31.16, "PBEsol": 31.14}, "standard_deviation_of_their_initial_state_shifts_in_PBEsol_eV": 0.03}], "the_same_atoms_in_the_clean_stack": [{"atom": "W51", "place": "2.1 Å into the electrode from the electrode's outer plane at interface 1", "bonds_angstrom": {"W46": 2.684, "W50": 2.699, "W63": 2.726, "W67": 2.772, "W33": 2.773, "W60": 2.777, "W37": 2.785, "W54": 2.786, "W48": 3.158, "W42": 3.171, "W59": 3.176, "W66": 3.178, "W72": 3.208, "W36": 3.217}, "bader_charge": 0.04, "W 4f shift, eV": {"r²SCAN": 0.08, "LAK": 0.09, "PBEsol": 0.07}, "parts_of_PBEsol's_shift_eV": {"initial_state": 0.06, "final_state": 0.01}, "W 4f₇/₂ binding energy from the Fermi level, eV": {"r²SCAN": 31.17, "LAK": 31.25, "PBEsol": 31.21}}, {"atom": "W50", "place": "2.2 Å into the electrode from the electrode's outer plane at interface 1", "bonds_angstrom": {"W62": 2.692, "W51": 2.699, "W49": 2.705, "W32": 2.743, "W66": 2.757, "W36": 2.775, "W59": 2.778, "W53": 2.806, "W65": 3.103, "W33": 3.169, "W47": 3.169, "W54": 3.183, "W63": 3.19, "W35": 3.208}, "bader_charge": 0.07, "W 4f shift, eV": {"r²SCAN": 0.03, "LAK": 0.05, "PBEsol": 0.02}, "parts_of_PBEsol's_shift_eV": {"initial_state": 0.01, "final_state": 0.01}, "W 4f₇/₂ binding energy from the Fermi level, eV": {"r²SCAN": 31.13, "LAK": 31.21, "PBEsol": 31.16}}], "with_the_defect": [{"place": "3.3 Å into the electrode from the electrode's outer plane at interface 1", "new_bonds_angstrom": {"W33–H256": 1.85, "W36–H256": 1.84, "W50–H256": 1.86, "W51–H256": 1.84}, "atoms_with_a_hole": [{"atom": "W51", "which": "bonded to the added H", "place": "2.1 Å into the electrode from the electrode's outer plane at interface 1", "bonds_angstrom": {"H256": 1.842, "W46": 2.652, "W63": 2.711, "W67": 2.731, "W60": 2.768, "W54": 2.814, "W37": 2.832, "W48": 3.142, "W72": 3.152, "W66": 3.178, "W42": 3.183}, "bader_charge": 0.14, "W 4f shift, eV": {"r²SCAN": 0.19, "LAK": 0.22, "PBEsol": 0.16}, "parts_of_PBEsol's_shift_eV": {"initial_state": 0.18, "final_state": -0.02}, "W 4f₇/₂ binding energy from the Fermi level, eV": {"r²SCAN": 31.29, "LAK": 31.38, "PBEsol": 31.3}, "change_eV": {"r²SCAN": 0.11, "LAK": 0.13, "PBEsol": 0.09}, "parts_of_PBEsol's_change_eV": {"initial_state": 0.12, "final_state": -0.03}}, {"atom": "W50", "which": "bonded to the added H", "place": "2.1 Å into the electrode from the electrode's outer plane at interface 1", "bonds_angstrom": {"H256": 1.857, "W62": 2.656, "W49": 2.679, "W66": 2.748, "W32": 2.776, "W59": 2.794, "W53": 2.806, "W65": 3.065, "W47": 3.147, "W63": 3.193, "W35": 3.228}, "bader_charge": 0.17, "W 4f shift, eV": {"r²SCAN": 0.14, "LAK": 0.18, "PBEsol": 0.11}, "parts_of_PBEsol's_shift_eV": {"initial_state": 0.12, "final_state": -0.01}, "W 4f₇/₂ binding energy from the Fermi level, eV": {"r²SCAN": 31.24, "LAK": 31.33, "PBEsol": 31.25}, "change_eV": {"r²SCAN": 0.11, "LAK": 0.13, "PBEsol": 0.09}, "parts_of_PBEsol's_change_eV": {"initial_state": 0.11, "final_state": -0.02}}], "near_atoms_angstrom": {"H256": [0.0, 0.0, 0.0], "W51": [0.17, 1.35, 1.24], "W36": [-1.37, -0.39, -1.17], "W33": [1.42, 0.31, -1.13], "W50": [-0.08, -1.42, 1.2], "W37": [-1.05, 2.33, -1.12], "W54": [-2.55, 0.64, 1.1], "W32": [1.13, -2.4, -1.1], "W59": [2.63, -0.71, 1.11], "W42": [1.64, 2.98, -1.06], "W21": [0.17, 1.3, -3.35], "W20": [-0.08, -1.38, -3.34], "W35": [-1.58, -3.08, -1.13], "W60": [2.87, 1.97, 1.12], "W53": [-2.8, -2.08, 1.12], "W66": [-1.43, -0.39, 3.36], "W63": [1.41, 0.33, 3.42]}, "PBEsol's initial-state changes of the near atoms' lines, with no hole, eV": {"W51 4f": 0.12, "W36 4f": 0.09, "W33 4f": 0.09, "W50 4f": 0.11, "W37 4f": 0.05, "W54 4f": 0.05, "W32 4f": 0.05, "W59 4f": 0.05, "W42 4f": 0.03, "W21 4f": 0.02, "W20 4f": 0.01, "W35 4f": 0.02, "W60 4f": 0.02, "W53 4f": 0.03, "W66 4f": 0.01, "W63 4f": 0.02}}], "agreement_of_the_functionals_on_the_changes": {"margin": 0.1, "all methods": {"on_each_atom's_sign": {"agree": 0, "disagree": 0, "too_close_to_tell": 2}, "on_each_pair's_order": {"agree": 0, "disagree": 0, "too_close_to_tell": 1}}, "LAK against r²SCAN": {"on_each_atom's_sign": {"agree": 2, "disagree": 0}, "on_each_pair's_order": {"agree": 0, "disagree": 0, "too_close_to_tell": 1}, "mean_difference": 0.02, "mean_absolute_difference_as_percent_of_the_mean_size": 18.2, "mean_absolute_difference_in_changes_between_atoms_as_percent_of_their_mean_size": null}, "PBEsol against r²SCAN": {"on_each_atom's_sign": {"agree": 0, "disagree": 0, "too_close_to_tell": 2}, "on_each_pair's_order": {"agree": 0, "disagree": 0, "too_close_to_tell": 1}, "mean_difference": -0.02, "mean_absolute_difference_as_percent_of_the_mean_size": 18.2, "mean_absolute_difference_in_changes_between_atoms_as_percent_of_their_mean_size": null}}, "median minutes for one hole on 32 CPUs, with each functional starting from the last one's orbitals": {"PBEsol": 11.5, "r²SCAN": 12.2, "LAK": 11.4}, "run_times": ["single points of the ground state in VASP, in PBEsol, then r²SCAN, then LAK, 2 runs (255 to 256 atoms): 1,660 to 2,667 s each on 32 vCPUs (AMD EPYC, Intel Xeon).", "single points with a core hole in VASP, in PBEsol, then r²SCAN, then LAK, 5 runs (255 to 256 atoms): 1,901 to 3,312 s each on 32 vCPUs (AMD EPYC, Intel Xeon)."]}